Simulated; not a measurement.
{"film": "amorphous SiO₂ with one OH group to six Si", "guest": "Pb", "method": "Plane-wave PAW DFT in our DFT code, at Γ, in fixed periodic cells with one added atom of the guest. Many starts were proposed by a learned potential, and r²SCAN found every structure here, with a cutoff of 330 eV, coarse grids and a held total spin. Energies are single points at those structures, with a free spin and the program's search for lower electronic states, in r²SCAN, r²SCAN+rVV10 and PBEsol at 570 eV, and in HSE06 and DD-PBE0 at 510 eV. (The cutoffs are smooth, and the program's warnings quote their upper ends, 10% higher.) Another method may prefer another site, spin or path than r²SCAN's. DD-PBE0 is PBE0 with 1/ε∞ of exact exchange, here 0.47. A full shell with a wide gap was tested for a magnetic state only in r²SCAN. There is no spin–orbit coupling, and no thermal or zero-point term. A cell's highest filled and lowest empty Kohn–Sham levels are given where they lie at the guest, shifted for its images, which can put them outside the gap.", "cells": "The film is modelled by 5 periodic cells, with no surface, which were chosen from 12 for a low energy and a wide gap. Each was built from chosen groups, with no dangling bond, by Wooten, Winer and Weaire's bond switching on our own rough springs, at a chosen 2.15 g/cm³, so its chemistry is assumed, and a deposited film has more defects. The learned potential PET-MAD-S 1.6 then relaxed each, with or without a brief anneal, and kept whichever of 60 or more local disturbances lowered it, and r²SCAN+rVV10 relaxed it to zero stress. This record uses 3 of them.", "check_against_measurements": "We found no measured energy of solution or charge level to check these against. Ten ions' bonds in silica, two silicate glasses and As₂Se₃ were a mean of 3.7% from those in X-ray absorption, and mostly too long, which missed our mark of 3%. The measured ions have compensating charges nearby, which these lack, and six are in a glass of another composition.", "known_errors": "Cells scatter by a median 0.14 eV, and in 10 trials another seed's first search moved the stablest energy by a mean of 0.15 eV (each about 6% of a typical one), and at worst by 0.65 eV. In cells four times as large, 9 energies at charge +1 moved by a mean of 0.02 eV (about 1%), 16 at +2 by 0.10 eV (2%), and 10 at higher charges by 0.25 eV (5%), and at worst by 0.53 eV. About a tenth of charged sites have a potential that is centred away from the guest, and can be further off. VASP's r²SCAN, at the same structures, differed from 21 energies of solution by a mean of 0.04 eV (1.5%). A search twice as hard found a site over 0.1 eV lower for 16 of 81 charges, and ended that much higher for 3. Real films have rarer and deeper sites, and other defects, than a few small cells do, and their density may differ.", "film_alone": {"atoms_in_a_cell": {"Si": 36, "O": 75, "H": 6}, "density_g_per_cm3": 2.2, "r²SCAN_permittivity_at_Γ_as_a_median_of_three_cells": {"static": 3.94, "optical": 2.13}, "gap_at_Γ_eV": {"r²SCAN": 6.36, "r²SCAN+rVV10": 6.23, "PBEsol": 5.64, "HSE06": 7.5, "DD-PBE0": 10.59}}, "definitions": "An energy of solution is that of moving one atom from its own crystal (fcc Pb, relaxed in each semilocal method on a dense mesh), or from the vacuum, to the lowest site found in a cell. Any electrons go to or from the middle of that method's gap. A real contact sets another Fermi level, and each eV higher adds the charge × 1 eV, so a negative energy needn't mean that the metal dissolves. A charge is the whole cell's, and needn't be the guest's oxidation state. Its images are corrected by Kumagai and Oba's scheme. Charges from 0 to +3 were tried. A learned potential relaxed over 100 starts in a cell, in its voids and its bonds, and at each charge r²SCAN relaxed the lowest few and some others. The guest replaces no atom, so a slow reaction with the film could end lower. A charge has values only if r²SCAN leaves no loose electron, hole or spin in the film in at least half of the cells, though the film's own bonds may take up or give a pair of electrons. A level under 0 or over the gap lies in a band. Two of the film's atoms count as bonded up to 0.33 Å over their covalent radii's sum, unless both are Si, Ge, B or P and they share two or more N, O or C neighbours. A bond is listed as broken or made only if their distance also changes by over 0.5 Å, and a metal's contacts with metals, Si or Ge aren't listed.", "stablest_charge_at_mid-gap": {"r²SCAN": "+1", "r²SCAN+rVV10": "+1", "PBEsol": "+1", "HSE06": "+2", "DD-PBE0": "+2"}, "its_mean_energy_of_solution_eV": {"from_its_crystal": {"r²SCAN": 1.23, "r²SCAN+rVV10": 1.08, "PBEsol": 1.58}, "from_the_free_atom": {"r²SCAN": -1.58, "r²SCAN+rVV10": -2.02, "PBEsol": -1.77, "HSE06": -1.65, "DD-PBE0": -2.17}}, "references'_moments_μB": {"the_free_atom": 2.0}, "mean_charge_levels_over_the_valence_edge_eV": {"r²SCAN": {"+2/+1": 2.91, "+1/0": 3.27}, "r²SCAN+rVV10": {"+2/+1": 2.9, "+1/0": 3.27}, "PBEsol": {"+2/+1": 2.77, "+1/0": 2.91}, "HSE06": {"+2/+1": 3.8, "+1/0": 4.3}, "DD-PBE0": {"+2/+1": 5.6, "+1/0": 6.26}}, "methods_agree_on": {"the_stablest_charge": false, "the_sign_from_its_crystal": true, "the_sign_from_the_free_atom": true}, "by_charge": {"0": {"mean_from_its_crystal_eV": {"r²SCAN": 1.33, "r²SCAN+rVV10": 1.23, "PBEsol": 1.67}, "mean_from_the_free_atom_eV": {"r²SCAN": -1.49, "r²SCAN+rVV10": -1.87, "PBEsol": -1.68, "HSE06": -1.06, "DD-PBE0": -0.9}, "r²SCAN_lowest_sites": {"cell 1": {"from_its_crystal_eV": 1.49, "film's_bonds_changed": {"broken": {"O–H": 1}}, "neighbours_Å": "H 1.84, O 2.23", "guest's_Bader_charge_e": 1.13, "cell's_moment_μB": 0, "highest_filled_level": {"over_the_film's_valence_edge_eV": 2.13, "share_on_the_guest": 0.32}, "lowest_empty_level": {"over_the_film's_valence_edge_eV": 6.0, "share_on_the_guest": 0.48}, "atoms_within_3.6_Å_of_the_guest_xyz": "H 1.54 0.29 -0.96; O 1.12 -0.28 1.91; O 1.01 -2.47 -0.57; H -0.28 -1.31 2.47; O 0.45 2.78 -0.30; O -0.82 -2.07 2.18; O -1.36 2.07 -2.08; Si -0.94 3.24 -1.04; Si 2.49 -0.96 2.35"}, "cell 2": {"from_its_crystal_eV": 1.24, "film's_bonds_changed": {"broken": {"O–H": 1}}, "neighbours_Å": "H 1.86, O 2.17", "guest's_Bader_charge_e": 1.17, "cell's_moment_μB": 0, "highest_filled_level": {"over_the_film's_valence_edge_eV": 2.3, "share_on_the_guest": 0.3}, "lowest_empty_level": {"over_the_film's_valence_edge_eV": 5.88, "share_on_the_guest": 0.53}, "atoms_within_3.6_Å_of_the_guest_xyz": "H -1.08 -0.06 1.51; O -0.33 -2.10 -0.44; O 2.26 -0.94 1.39; O 1.00 1.95 2.04; O 3.23 0.04 -0.78; H 2.20 -1.58 2.11; O -0.09 0.83 -3.39; Si -0.08 -3.58 0.04"}, "cell 3": {"from_its_crystal_eV": 1.25, "film's_bonds_changed": {"broken": {"O–H": 1}}, "neighbours_Å": "H 1.91, O 2.25, O 2.65", "guest's_Bader_charge_e": 1.21, "cell's_moment_μB": 0, "highest_filled_level": {"over_the_film's_valence_edge_eV": 1.81, "share_on_the_guest": 0.28}, "lowest_empty_level": {"over_the_film's_valence_edge_eV": 6.11, "share_on_the_guest": 0.42}, "atoms_within_3.6_Å_of_the_guest_xyz": "H -0.20 -0.91 -1.67; O 1.73 -1.34 0.54; O -1.55 -1.72 1.29; O 2.56 0.74 -0.77; H -1.31 -2.05 -1.55; O -0.32 2.64 -1.58; Si 3.07 -0.59 0.11; O -2.27 2.33 0.03; O 0.00 3.08 1.07; Si -0.97 3.26 -0.22; O -2.10 -2.52 -1.19; Si -1.28 -1.65 2.91"}}}, "+1": {"mean_from_its_crystal_eV": {"r²SCAN": 1.23, "r²SCAN+rVV10": 1.08, "PBEsol": 1.58}, "mean_from_the_free_atom_eV": {"r²SCAN": -1.58, "r²SCAN+rVV10": -2.02, "PBEsol": -1.77, "HSE06": -1.6, "DD-PBE0": -1.87}, "r²SCAN_lowest_sites": {"cell 1": {"from_its_crystal_eV": 1.34, "charge_correction_in_that_eV": 0.4, "film's_bonds_changed": "none", "neighbours_Å": "O 2.56", "guest's_Bader_charge_e": 0.88, "cell's_moment_μB": 1.0, "guest's_Hirshfeld_moment_μB": 0.76, "highest_filled_level": {"over_the_film's_valence_edge_eV": 2.91, "share_on_the_guest": 0.71}, "lowest_empty_level": {"over_the_film's_valence_edge_eV": 4.6, "share_on_the_guest": 0.65}, "atoms_within_3.6_Å_of_the_guest_xyz": "O 0.92 1.08 2.13; O 1.04 -2.51 0.52; O -2.44 1.04 -0.94; O -0.87 2.70 0.13; H 1.40 1.91 2.05; Si -2.45 2.27 0.15; O 1.19 -1.35 2.86; O 1.15 -2.52 -2.09; O 3.20 1.35 -0.46; O -1.85 -0.53 -2.99"}, "cell 2": {"from_its_crystal_eV": 1.25, "charge_correction_in_that_eV": 0.43, "film's_bonds_changed": "none", "neighbours_Å": "O 2.58, O 2.63", "guest's_Bader_charge_e": 0.89, "cell's_moment_μB": 1.0, "guest's_Hirshfeld_moment_μB": 0.78, "highest_filled_level": {"over_the_film's_valence_edge_eV": 2.8, "share_on_the_guest": 0.71}, "lowest_empty_level": {"over_the_film's_valence_edge_eV": 4.25, "share_on_the_guest": 0.63}, "atoms_within_3.6_Å_of_the_guest_xyz": "O 0.86 2.34 -0.69; O 0.71 -0.14 -2.53; O 0.79 -2.70 0.83; H 1.71 2.39 -0.21; H 1.55 -2.31 1.30; O -0.41 2.08 2.81"}, "cell 3": {"from_its_crystal_eV": 1.11, "charge_correction_in_that_eV": 0.39, "film's_bonds_changed": "none", "neighbours_Å": "O 2.57, O 2.60", "guest's_Bader_charge_e": 0.89, "cell's_moment_μB": 1.0, "guest's_Hirshfeld_moment_μB": 0.74, "highest_filled_level": {"over_the_film's_valence_edge_eV": 3.3, "share_on_the_guest": 0.68}, "lowest_empty_level": {"over_the_film's_valence_edge_eV": 4.96, "share_on_the_guest": 0.61}, "atoms_within_3.6_Å_of_the_guest_xyz": "O -1.28 -2.22 -0.02; O 1.88 -1.05 1.46; O 0.02 2.80 -0.51; O 2.78 0.97 0.24; H -0.82 -2.83 -0.62; O -1.18 -1.58 2.45; O -3.07 0.90 -0.74; O -1.94 2.48 1.13; H 1.99 -1.91 1.91; Si 3.31 -0.30 1.14; Si -0.61 3.38 0.88; Si -1.71 -2.75 1.48"}}}, "+2": {"mean_from_its_crystal_eV": {"r²SCAN": 1.5, "r²SCAN+rVV10": 1.29, "PBEsol": 1.62}, "mean_from_the_free_atom_eV": {"r²SCAN": -1.31, "r²SCAN+rVV10": -1.81, "PBEsol": -1.72, "HSE06": -1.65, "DD-PBE0": -2.17}, "r²SCAN_lowest_sites": {"cell 1": {"from_its_crystal_eV": 1.51, "charge_correction_in_that_eV": 1.62, "film's_bonds_changed": "none", "neighbours_Å": "O 2.39, O 2.44, O 2.62", "guest's_Bader_charge_e": 1.56, "cell's_moment_μB": 0, "lowest_empty_level": {"over_the_film's_valence_edge_eV": 3.29, "share_on_the_guest": 0.54}, "atoms_within_3.6_Å_of_the_guest_xyz": "O -0.35 -1.45 1.86; O 1.94 0.45 1.40; O 1.38 -2.02 -0.95; O -1.85 0.92 1.79; H 0.01 -0.98 2.65; H 1.67 1.18 2.01; O -1.11 -2.59 -1.13; O 0.90 3.03 -0.73; H -1.81 1.88 2.01; O -1.03 2.26 -2.33; Si 0.34 -3.32 -0.95; O -2.93 -1.36 1.33; Si -3.26 0.23 1.31; O -3.46 0.67 -0.22"}, "cell 2": {"from_its_crystal_eV": 1.52, "charge_correction_in_that_eV": 1.63, "film's_bonds_changed": "none", "neighbours_Å": "O 2.49, O 2.51, O 2.64, O 2.71", "guest's_Bader_charge_e": 1.6, "cell's_moment_μB": 0, "lowest_empty_level": {"over_the_film's_valence_edge_eV": 3.09, "share_on_the_guest": 0.58}, "atoms_within_3.6_Å_of_the_guest_xyz": "O 0.93 -0.38 -2.28; O -1.89 -1.28 -1.04; O -1.68 1.80 -0.94; O -0.06 -1.10 2.48; O 0.38 -2.69 0.47; H 0.14 -0.05 -2.76; O -1.30 2.19 1.49; H -2.39 -1.91 -0.50; Si 0.15 -2.71 2.11; O -1.63 0.29 -3.02; Si -2.33 2.67 0.31"}, "cell 3": {"from_its_crystal_eV": 1.48, "charge_correction_in_that_eV": 1.64, "film's_bonds_changed": "none", "neighbours_Å": "O 2.40, O 2.49, O 2.52", "guest's_Bader_charge_e": 1.59, "cell's_moment_μB": 0, "lowest_empty_level": {"over_the_film's_valence_edge_eV": 2.58, "share_on_the_guest": 0.64}, "atoms_within_3.6_Å_of_the_guest_xyz": "O 1.95 -1.07 0.91; O -1.01 -2.18 -0.65; O -1.05 -1.51 1.73; O -1.74 2.31 0.42; O 2.78 0.87 -0.42; O 0.14 2.79 -1.17; H -0.60 -2.75 -1.32; H 2.08 -1.93 1.38; Si -1.57 -2.78 0.79; O -2.98 0.82 -1.40; Si -0.50 3.37 0.21; Si 3.40 -0.34 0.50; O 0.49 3.17 1.48"}}}}, "charges_with_no_value": {"+3": "In r²SCAN a hole lies in the film, or in a new bond between its anions, in most or all of the cells."}, "doubts": ["Some of these results are doubtful; see the notes after them."], "notes_on_the_results": {"doubts": ["At charge 0 in cell 3, the film ends 0.06 eV lower in r²SCAN once the guest is taken out again, and that gain isn't counted."]}, "run_times": ["the guest's starting places, by geometry alone, 3 runs: 12 to 14 s each on 4 vCPUs (AMD EPYC 9755).", "relaxations with a learned potential, and not DFT, 24 runs (118 atoms): 3 to 28 s each on one shared H100.", "relaxations at each charge, in r²SCAN at the searches' cutoff, in our DFT code, 3 runs (118 atoms): 86 to 100 s each on one H100.", "single points in r²SCAN, then r²SCAN+rVV10, then PBEsol, with the search for lower states, in our DFT code, 12 runs (117 to 118 atoms): 43 to 291 s each on 8 vCPUs (AMD EPYC, AMD EPYC 9755, Intel Xeon).", "single points in HSE06, then DD-PBE0, with the search for lower states, in our DFT code, 3 runs (117 atoms): 13 to 15 s each on one H200.", "single points in HSE06, then DD-PBE0, with the search for lower states, in our DFT code, 9 runs (118 atoms): 14 to 49 s each on one H100.", "relaxations of the film with the guest taken out, in r²SCAN at the searches' cutoff, in our DFT code, 3 runs (117 atoms): 274 to 333 s each on 4 vCPUs (AMD EPYC 9755).", "single points in r²SCAN, with the search for lower states, in our DFT code, 3 runs (117 atoms): 67 to 109 s each on 8 vCPUs (AMD EPYC 9755).", "the free atom in r²SCAN, in our DFT code (1 atoms): 520 s on 8 vCPUs (AMD EPYC).", "the free atom in r²SCAN+rVV10, in our DFT code (1 atoms): 533 s on 8 vCPUs (AMD EPYC).", "the free atom in PBEsol, in our DFT code (1 atoms): 472 s on 8 vCPUs (AMD EPYC).", "the free atom in HSE06, in our DFT code (1 atoms): 110 s on 8 vCPUs (AMD EPYC).", "the free atom in DD-PBE0, in our DFT code (1 atoms): 104 s on 8 vCPUs (AMD EPYC).", "the guest's own crystal, relaxed in r²SCAN, in our DFT code (1 atoms): 16 s on 8 vCPUs (AMD EPYC).", "the guest's own crystal, relaxed in r²SCAN+rVV10, in our DFT code (1 atoms): 16 s on 8 vCPUs (AMD EPYC).", "the guest's own crystal, relaxed in PBEsol, in our DFT code (1 atoms): 12 s on 8 vCPUs (AMD EPYC)."]}